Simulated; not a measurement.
{"formula": "Mg2PdIn", "space_group": "P6_3/mmc", "property": "electric field gradients and quadrupole couplings", "method": {"name": "r²SCAN", "program": "our DFT code", "known_error": "In our tests on 74 crystals, 83 quadrupole couplings of various elements lay typically 10% from the measured ones, and within 25% four times in five, though small ones can be far off."}, "notes": ["The gradients are for atoms at rest. Vzz is the tensor's principal value of largest size. A coupling is the size of eQVzz/h, for the isotope's tabulated quadrupole moment Q (Stone, IAEA, INDC(NDS)-0833, 2021).", "Spin–orbit coupling is left out, which can move the gradients at and beside In. In our tests it moved some heavy elements' by next to nothing, and Bi's in Bi₂Se₃ by over half.", "The gradient at Pd is what is left of large parts that cancel. In our repeats of gradients over 0.3 × 10²¹ V/m² that passed our other checks, our DFT code's and VASP's sizes differed by over a quarter at 3 of 36 sites of Pd and 12 of 55 of Pt."], "caution": "Some of these results are doubtful; see the notes after them.", "values": {"sites": {"Mg": {"Vzz_1e21_V_per_m2": -0.73, "asymmetry": 0.0, "isotope": "25Mg", "quadrupole_coupling_size_MHz": 3.52, "highest_NQR_line_MHz": 1.06}, "Pd": {"Vzz_1e21_V_per_m2": 1.29, "asymmetry": 0.0, "isotope": "105Pd", "quadrupole_coupling_size_MHz": 20.7, "highest_NQR_line_MHz": 6.2}, "In": {"Vzz_1e21_V_per_m2": 23.6, "asymmetry": 0.0, "Vzz_axis": "along c", "isotope": "115In", "quadrupole_coupling_size_MHz": 440, "highest_NQR_line_MHz": 73.4}}}, "structure": {"cell": {"a": 4.645, "c": 8.48}, "sites": [["Mg", "4f", "1/3", "2/3", 0.5774], ["Pd", "2c", "1/3", "2/3", 0.25], ["In", "2b", 0, 0, 0.25]], "relaxed_in": "r²SCAN", "starting_structure": "a calculated one from the Alexandria database"}, "ground_state": {"method": "r²SCAN", "program": "our DFT code", "energy_above_hull_meV_per_atom": 0, "magnetic_order": "none"}, "notes_on_the_results": {"notes": ["By Löwdin's projections, In's p orbital along the axis of Vzz holds 0.83 electrons, and the two across it 1.10 each on average. These counts move charge from anions to cations, so they compare only between sites with like neighbours, and to about 0.03 electron. In our tests such counts followed large changes of a gradient, but not always those of about 10%.", "At Mg and Pd, a coarser mesh of k-points may change the gradient by up to a quarter, or by 0.04 × 10²¹ V/m² where it is small."]}, "run_times": {"this_property": ["Our DFT code, r²SCAN single point with electric field gradients (8 atoms, 3,000 k-points): 9 s on 16 vCPUs (AMD EPYC).", "Our DFT code, r²SCAN single point with electric field gradients (8 atoms, 1,568 k-points): 17 s on 4 vCPUs (AMD EPYC).", "Our DFT code, r²SCAN single point (8 atoms, 726 k-points): 15 s on 4 vCPUs (AMD EPYC).", "Together these used 4.5 vCPU-minutes."]}}